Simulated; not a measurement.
{"material": "amorphous SiO₂/largely crystalline HfO₂ with an oxide layer of 50% Pa and 50% Ta, at 3.6×10¹⁴ cations/cm²", "family": "thinner and thicker dipole layers between amorphous silica and largely crystalline hafnia", "design": {"dopant": "Ta", "codopant": "Pa", "share": 50, "cations": 4}, "added_cations_1e14_per_cm2": {"Pa": 1.81, "Ta": 1.81}, "method": "Learned potentials made this structure. NEP89 quenched the two films, and PET-MAD relaxed them, and then, with every mass set to 25 u, melted the middle of the stack at 5000 K, held it at 3200 K for 4.5 ps, cooled it to 1400 K in 9 ps and then to 100 K, and relaxed it. r²SCAN at 500 eV (PAW, Γ point, dipole correction) then relaxed it for up to 12 steps, towards 0.12 eV/Å. Atoms tagged 0 stayed where the potentials put them, and those tagged 2 moved as one body. The undoped stacks' and crystalline oxides' values were calculated beforehand in the DFT code, with the same PAW files. A threshold shift is the vacuum step of a blank, which is the same stack with a layer of HfO₂, less this stack's. The blank's layer has as many cations as this one. What HSE06 adds to the blank is taken from a blank with eight. No cell was tested for whether bonds still join the silica to the hafnia.", "check_against_measurements": "At this dose the method failed its check. With La, Al and Y, mean shifts from the blank were 0.165 V off, where predicting no shift gives 0.166, though the three came out in the measured order. From the stack with no layer, which wasn't the check's zero, they were 0.05 V off. The measured values were interpolated or scaled from other doses, and the other elements and quantities are unchecked at this one. No measured shift was compared for Pa. Measured with Ta alone, in other stacks: about +0.1 V from a cap of unknown dose (Sato et al., VLSI Symposium 2008).", "limits": "There is no silicon channel, gate metal or fixed charge, and the layer was put at the interface by hand. The potentials have no explicit long-range electrostatics. PET-MAD's energies favour large dipoles more than r²SCAN's do, so it probably exaggerates differences between layers. The slab's free faces can set its gap. The melt's height is fixed by an assumed volume for each oxide, which the added thickness mostly repeats.", "note": "This is one small glass. Its step scatters from glass to glass by 0.6 to 1.2 V, depending on the layer, so only the mean of many is a prediction. A state's shares are as the DFT code divides it among the atoms, and another division would give other shares.", "zero_of_the_shifts": "The blank only adds HfO₂ to HfO₂, which should shift nothing, yet its vacuum step lies 0.21 ± 0.05 V from that of the stack with no layer, for an unknown cause. So the zero of these shifts is unsure by about that much, and those from the blank were mostly more negative than the measured ones.", "threshold_shift_of_all_cells_V": {"mean": -0.216, "standard_error": 0.064, "cells": 125, "mean_from_the_stack_with_no_layer": -0.003}, "r2SCAN": {"vacuum_step_hafnia_less_silica_eV": -1.905, "slab_gap_eV": 3.001, "highest_filled_state_shares": {"Si": 0.0, "O": 0.94, "Hf": 0.05, "Pa": 0.01, "Ta": 0.0}, "lowest_empty_state_shares": {"Si": 0.0, "O": 0.11, "Hf": 0.01, "Pa": 0.88, "Ta": 0.0}, "threshold_shift_V": 0.374, "largest_force_left_eV_per_angstrom": 0.869, "dopants": {"Pa": {"effective_coordination_number": 5.52, "oxygen_bond_angstrom": 2.207, "share_of_its_oxygens_on_Si": 0.25, "share_of_its_oxygens_on_Hf": 0.75}, "Ta": {"effective_coordination_number": 5.36, "oxygen_bond_angstrom": 1.948, "share_of_its_oxygens_on_Si": 0.27, "share_of_its_oxygens_on_Hf": 0.64}}, "Si_O_Si_bridges": 44, "oxygens_on_one_Si": 8, "O_O_bonds": 0}, "structure_from_the_learned_potentials": {"cell_angstrom": [10.5, 10.5, 28.0], "elements": "Si O O Si O O O O O O O O O O Si O O O O Si O Si O Si O O O Si O O Si O Si Si O O O O O Si O O Si Si Si Si Si O O O O O O Si Si O O O Si Si Si Si O O O O O O Si Si O O O O Hf O O Hf Hf O O Hf O O O O O Hf Hf O O Hf Hf O O Hf O O O O O Hf O O O Hf Hf Hf O O Hf O O O Hf O O O O O O O O Hf O Hf Hf Hf Hf O O O O O O O O Hf Hf Hf Hf O O O O O O Pa O O Pa O O O O Ta O Ta", "tags": "10011111001101001000000010101101100110010001010000011001001111001111100122122122222111111222112121112121222112121222112211221121211122121222111111111111111111", "positions_angstrom": [[5.477, 5.428, 10.077], [6.033, 1.217, 6.485], [3.886, 8.082, 8.801], [3.386, 4.64, 11.96], [0.263, 9.495, 11.836], [10.364, 6.941, 11.396], [10.296, 0.559, 9.801], [6.925, 4.857, 10.441], [4.447, 2.524, 8.212], [1.002, 2.716, 5.448], [1.202, 1.368, 12.047], [7.054, 2.088, 10.74], [8.086, 0.843, 8.171], [1.699, 8.089, 10.065], [3.244, 1.565, 8.741], [6.092, 9.52, 8.017], [2.144, 5.475, 11.388], [9.304, 9.105, 8.22], [6.905, 5.936, 6.214], [1.547, 9.244, 6.052], [5.449, 5.414, 8.464], [9.769, 4.477, 8.681], [0.288, 3.91, 7.581], [2.596, 6.413, 6.175], [6.696, 0.422, 12.717], [10.462, 9.365, 5.773], [7.966, 10.074, 10.41], [6.982, 0.121, 7.187], [2.959, 3.193, 12.525], [4.39, 4.418, 10.713], [2.14, 1.703, 6.063], [8.235, 3.802, 12.294], [5.387, 8.227, 11.646], [4.805, 9.402, 8.988], [7.857, 9.764, 6.119], [8.864, 3.416, 9.532], [1.808, 7.7, 12.894], [8.753, 5.523, 7.991], [1.642, 5.239, 5.577], [2.743, 1.765, 11.843], [5.622, 3.816, 6.312], [9.032, 7.354, 6.156], [8.516, 5.862, 6.427], [7.641, 0.763, 11.496], [4.952, 2.414, 6.661], [10.488, 0.523, 11.441], [9.152, 8.893, 6.584], [4.192, 6.049, 6.155], [2.104, 0.169, 5.511], [2.278, 7.878, 5.47], [9.487, 4.816, 5.566], [2.908, 1.898, 10.249], [6.712, 8.04, 12.535], [5.515, 5.344, 6.828], [2.284, 7.912, 8.552], [5.307, 9.406, 10.528], [2.138, 6.531, 7.73], [2.01, 1.713, 7.699], [8.958, 10.388, 9.154], [0.97, 8.098, 11.541], [0.534, 5.47, 11.344], [7.787, 3.535, 10.757], [3.814, 0.082, 8.579], [1.738, 9.137, 7.655], [0.228, 4.996, 9.85], [9.136, 1.103, 12.094], [5.19, 6.843, 10.823], [3.826, 0.755, 12.48], [4.007, 10.096, 13.594], [0.465, 4.179, 5.99], [3.65, 2.209, 5.713], [4.233, 8.676, 12.765], [7.184, 9.962, 22.485], [1.936, 2.951, 22.503], [7.556, 7.715, 18.375], [1.936, 9.956, 22.491], [4.379, 6.448, 22.552], [2.408, 7.952, 18.271], [5.808, 2.951, 21.011], [9.623, 2.955, 22.549], [7.183, 2.959, 22.479], [0.563, 9.957, 21.019], [9.625, 6.458, 22.543], [1.26, 6.616, 15.88], [0.587, 4.253, 17.458], [3.224, 6.206, 18.289], [9.394, 4.545, 15.461], [5.054, 9.709, 16.992], [6.88, 4.59, 18.34], [1.936, 6.458, 22.501], [4.38, 2.946, 22.547], [0.565, 2.958, 21.028], [2.6, 4.472, 17.593], [8.503, 5.884, 18.248], [9.949, 4.706, 20.733], [6.858, 1.103, 14.592], [1.972, 8.204, 20.539], [9.44, 1.054, 17.616], [5.709, 0.093, 18.797], [3.84, 9.276, 18.688], [7.22, 8.206, 20.534], [10.171, 6.12, 17.078], [9.947, 8.207, 20.727], [5.976, 4.83, 16.658], [1.975, 4.709, 20.546], [8.478, 8.206, 22.116], [3.228, 1.199, 22.124], [7.45, 1.275, 18.408], [3.133, 8.576, 16.416], [7.222, 4.714, 20.53], [3.396, 0.902, 18.828], [4.379, 9.949, 22.549], [6.082, 6.446, 18.979], [9.625, 9.956, 22.542], [8.475, 1.206, 22.113], [7.219, 1.207, 20.528], [1.12, 1.807, 15.98], [8.902, 7.767, 16.649], [9.948, 1.21, 20.729], [4.692, 1.2, 20.728], [1.675, 10.369, 18.168], [7.938, 9.542, 14.784], [4.697, 4.702, 20.736], [3.228, 8.198, 22.125], [6.036, 2.828, 18.958], [5.188, 4.566, 14.902], [8.475, 4.706, 22.116], [8.987, 9.872, 16.492], [5.81, 9.952, 21.017], [3.693, 0.783, 16.818], [3.312, 4.697, 15.761], [6.967, 5.407, 14.099], [1.972, 1.211, 20.54], [4.696, 8.2, 20.734], [3.115, 2.83, 18.53], [7.185, 6.458, 22.495], [6.76, 0.568, 16.614], [0.566, 6.457, 21.024], [5.814, 6.452, 21.022], [3.231, 4.7, 22.129], [9.805, 2.689, 16.479], [2.598, 10.09, 14.405], [4.005, 5.402, 13.24], [0.048, 4.742, 12.7], [5.17, 10.137, 14.756], [5.763, 2.725, 14.551], [0.356, 9.548, 15.965], [2.874, 7.07, 14.614], [6.337, 8.178, 16.842], [9.048, 6.823, 13.875], [7.114, 7.616, 14.574], [4.935, 6.968, 14.958], [8.256, 3.168, 17.776], [0.586, 6.923, 18.667], [8.207, 9.641, 18.415], [8.894, 4.983, 13.696], [8.724, 1.696, 15.116], [1.87, 0.132, 16.162]]}, "structure_after_r2SCAN": {"cell_angstrom": [10.5, 10.5, 28.0], "elements": "Si O O Si O O O O O O O O O O Si O O O O Si O Si O Si O O O Si O O Si O Si Si O O O O O Si O O Si Si Si Si Si O O O O O O Si Si O O O Si Si Si Si O O O O O O Si Si O O O O Hf O O Hf Hf O O Hf O O O O O Hf Hf O O Hf Hf O O Hf O O O O O Hf O O O Hf Hf Hf O O Hf O O O Hf O O O O O O O O Hf O Hf Hf Hf Hf O O O O O O O O Hf Hf Hf Hf O O O O O O Pa O O Pa O O O O Ta O Ta", "tags": "10011111001101001000000010101101100110010001010000011001001111001111100122122122222111111222112121112121222112121222112211221121211122121222111111111111111111", "positions_angstrom": [[5.48, 5.38, 10.066], [6.033, 1.217, 6.485], [3.886, 8.082, 8.801], [3.356, 4.597, 11.957], [0.326, 9.438, 11.879], [10.393, 6.901, 11.509], [10.31, 0.518, 9.82], [6.908, 4.753, 10.385], [4.447, 2.524, 8.212], [1.002, 2.716, 5.448], [1.221, 1.317, 12.068], [7.058, 1.971, 10.606], [8.086, 0.843, 8.171], [1.7, 8.039, 10.076], [3.244, 1.565, 8.741], [6.092, 9.52, 8.017], [2.087, 5.382, 11.396], [9.304, 9.105, 8.22], [6.905, 5.936, 6.214], [1.547, 9.244, 6.052], [5.449, 5.414, 8.464], [9.769, 4.477, 8.681], [0.288, 3.91, 7.581], [2.596, 6.413, 6.175], [6.702, 0.462, 12.678], [10.462, 9.365, 5.773], [7.994, 10.001, 10.397], [6.982, 0.121, 7.187], [2.98, 3.143, 12.546], [4.368, 4.408, 10.715], [2.14, 1.703, 6.063], [8.269, 3.642, 12.114], [5.468, 8.194, 11.598], [4.805, 9.402, 8.988], [7.857, 9.764, 6.119], [8.848, 3.335, 9.39], [1.915, 7.624, 12.916], [8.753, 5.523, 7.991], [1.642, 5.239, 5.577], [2.75, 1.736, 11.819], [5.622, 3.816, 6.312], [9.032, 7.354, 6.156], [8.516, 5.862, 6.427], [7.66, 0.707, 11.447], [4.952, 2.414, 6.661], [10.515, 0.456, 11.452], [9.152, 8.893, 6.584], [4.192, 6.049, 6.155], [2.104, 0.169, 5.511], [2.278, 7.878, 5.47], [9.487, 4.816, 5.566], [2.861, 1.927, 10.23], [6.813, 8.071, 12.471], [5.515, 5.344, 6.828], [2.284, 7.912, 8.552], [5.337, 9.388, 10.514], [2.138, 6.531, 7.73], [2.01, 1.713, 7.699], [8.966, 10.382, 9.144], [1.027, 8.032, 11.577], [0.477, 5.398, 11.421], [7.774, 3.422, 10.598], [3.814, 0.082, 8.579], [1.738, 9.137, 7.655], [0.122, 4.982, 9.921], [9.144, 1.01, 12.103], [5.258, 6.802, 10.817], [3.878, 0.712, 12.357], [4.142, 10.087, 13.484], [0.465, 4.179, 5.99], [3.65, 2.209, 5.713], [4.317, 8.619, 12.728], [7.296, 9.88, 22.283], [2.048, 2.869, 22.3], [7.649, 7.677, 18.226], [2.049, 9.874, 22.288], [4.492, 6.366, 22.349], [2.532, 7.81, 18.096], [5.921, 2.869, 20.809], [9.736, 2.873, 22.346], [7.296, 2.877, 22.276], [0.676, 9.875, 20.816], [9.738, 6.376, 22.34], [1.582, 6.751, 16.24], [0.733, 4.136, 17.372], [3.535, 6.255, 18.389], [9.618, 4.758, 15.528], [5.173, 9.719, 16.836], [7.108, 4.486, 18.205], [2.048, 6.376, 22.299], [4.492, 2.864, 22.344], [0.678, 2.876, 20.825], [2.702, 4.605, 17.632], [8.686, 5.906, 18.238], [10.061, 4.624, 20.531], [6.92, 1.26, 14.486], [2.085, 8.122, 20.336], [9.335, 0.996, 16.855], [6.044, -0.264, 18.656], [3.741, 9.448, 18.526], [7.333, 8.124, 20.331], [10.319, 6.038, 17.008], [10.059, 8.125, 20.525], [6.242, 4.669, 16.494], [2.088, 4.627, 20.343], [8.591, 8.124, 21.913], [3.34, 1.117, 21.922], [7.615, 1.132, 18.182], [3.509, 8.449, 16.294], [7.334, 4.632, 20.327], [3.348, 0.964, 18.618], [4.491, 9.867, 22.347], [6.234, 6.362, 18.767], [9.738, 9.874, 22.339], [8.588, 1.124, 21.91], [7.331, 1.125, 20.325], [1.082, 1.86, 15.481], [9.004, 7.558, 16.402], [10.06, 1.128, 20.526], [4.805, 1.118, 20.525], [1.592, 10.807, 17.88], [8.127, 9.604, 14.711], [4.81, 4.62, 20.534], [3.34, 8.116, 21.922], [6.207, 2.714, 18.748], [5.24, 4.514, 14.83], [8.588, 4.624, 21.914], [9.312, 9.576, 16.285], [5.922, 9.87, 20.814], [3.746, 0.801, 16.594], [3.44, 4.867, 15.798], [6.956, 5.222, 13.932], [2.084, 1.129, 20.337], [4.808, 8.118, 20.531], [3.311, 2.924, 18.351], [7.298, 6.376, 22.292], [6.659, 0.779, 16.461], [0.679, 6.375, 20.822], [5.927, 6.37, 20.819], [3.343, 4.618, 21.927], [9.912, 2.84, 16.274], [2.743, 10.002, 14.302], [3.959, 5.388, 13.23], [-0.011, 4.596, 12.728], [5.294, 10.152, 14.636], [5.573, 2.641, 14.381], [0.702, 9.373, 15.839], [3.085, 7.098, 14.613], [6.511, 8.225, 16.639], [8.968, 6.517, 13.775], [7.305, 7.532, 14.435], [5.157, 6.91, 14.8], [8.585, 3.103, 17.836], [0.803, 6.712, 18.665], [8.55, 9.565, 18.213], [8.786, 4.569, 13.707], [8.531, 2.743, 14.651], [1.95, 0.308, 15.923]]}, "run_times": ["melt and quench of 2 cells with the learned potential PET-MAD, 64 runs (158 atoms): 1,996 to 6,061 s each on 4 vCPUs (AMD EPYC, Intel Xeon).", "r²SCAN relaxation, 128 runs (158 atoms): 222 to 3,724 s each on 16 vCPUs (AMD EPYC, Intel Xeon).", "HSE06 single point, 4 runs (158 atoms): 370 to 707 s each on 16 vCPUs (AMD EPYC, Intel Xeon)."]}